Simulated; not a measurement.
{"formula": "Cs2NaBiCl6", "space_group": "R-3", "property": "Bader charges", "method": {"name": "r²SCAN+rVV10, with Bader's analysis of the density", "program": "our DFT code", "known_error": "In our tests on over 100 crystals, our DFT code's and VASP's mean charges of an element differed by 0.01 e in the median, and by about 0.3 e at most, in perchlorates, where our DFT code's match a calculation with all the electrons."}, "notes": ["A Bader charge is not an oxidation state: in a salt it's usually smaller, and in an alloy it also counts how the atoms share the space.", "Our own script averages the atoms' charges, and gives any maximum of the density on a bond between two like atoms of a non-metal or metalloid to those atoms.", "The values leave out spin–orbit coupling.", "The remaining notes are on the crystal's structure and ground state.", "Without spin–orbit coupling, the gap in r²SCAN+rVV10 of a compound of Pb, Bi or Po can be far wider than the real one, as it is in PbTe and Bi₂Te₃.", "With spin–orbit coupling a gap in r²SCAN+rVV10 is usually too narrow, so it needn't be nearer the real one than the gap without."], "values": {"mean_charges_e": {"Cs": 0.89, "Na": 0.88, "Bi": 1.77, "Cl": -0.74}, "mean_basin_volumes_Å3": {"Cs": 39.5, "Na": 8.6, "Bi": 19.4, "Cl": 34.1}}, "structure": {"cell": {"a": 7.629, "c": 18.562}, "sites": [["Cs", "6c", 0, 0, 0.2497], ["Na", "3a", 0, 0, 0], ["Bi", "3b", 0, 0, 0.5], ["Cl", "18f", 0.0008, 0.4783, 0.2501]], "relaxed_in": "r²SCAN+rVV10", "starting_structure": "a calculated one from the Open Quantum Materials Database"}, "ground_state": {"method": "r²SCAN+rVV10", "program": "our DFT code", "energy_above_hull_meV_per_atom": 0, "magnetic_order": "none"}, "run_times": {"this_property": ["Our DFT code, r²SCAN+rVV10 single point with Bader charges (10 atoms, 5×5×5 k-mesh): 26 s on 4 vCPUs (Intel Xeon)."]}}